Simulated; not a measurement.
{"material": "amorphous ZrO₂", "defect": "interstitial C", "method": "These results are calculated by density functional theory, in the hybrid HSE06 unless a key names another functional. The film is modelled by 6 periodic cells, with no surface, which were chosen from 12 for a low energy and a wide gap. First the learned potential PET-MAD-S 1.6 quenched them from the melt at about 70 K/ps, with springs to keep hot anions from pairing. r²SCAN then aged each by keeping whichever of over 100 local disturbances lowered it, and r²SCAN+rVV10 relaxed it to zero stress. Plain r²SCAN then relaxed its atoms once more. Each site is a random hollow of a cell. The film only relaxes about the defect, and isn't melted or annealed with it, so an impurity that was there during growth may be bonded otherwise. The search can move the defect by a bond or more, and to another place at each charge. Our plane-wave PAW DFT code relaxed each charge at fixed volume and spin, first in r²SCAN (500 eV) from distorted starts and from the neighbouring charges' structures, and then in HSE06 (450 eV) from the best of those, at Γ. Spin–orbit coupling and zero-point motion are left out. Charged cells have Kumagai and Oba's correction, and vertical levels that of Gake et al., both in our own code, with the film's dielectric constants from perturbation theory in r²SCAN, at Γ in one to three of its cells.", "known_error": "In our tests, mostly on vacancies, H and main-group guests in oxides and nitrides, a site's thermodynamic level in HSE06 moved by 0.05 eV in VASP at the same structures (root mean square), by 0.2 in a cell four times as large, and by 0.2 with 60% more starts, which moved a mean of six sites by 0.1. Most hardly moved, and a few by 1 eV or more. Those starts moved HSE06's vertical levels by 0.4 eV, and formation energies in both HSE06 and r²SCAN by 0.2, apart from two sites in Si₃N₄. Where we compared them, HSE06's gaps of such cells lay from about 1.5 eV under measured ones (SiO₂ and AlN) to about 1 over (Nb₂O₅), so whether a level near an edge is in a real film's gap isn't settled.", "check_against_measurements": "In HSE06, eleven vertical levels in amorphous oxides were 0.9 eV from measured absorption, photoemission and detrapping energies (root mean square), which misses our bar of 0.6, though an absorption also has the attraction that these leave out. The error in a change was 1.2 eV, against 2.1 for predicting none. HSE06's thermodynamic levels in two silicate glasses failed against redox potentials in melts: under 80% of pairs were in order, and changes were worse than predicting none. A melt compensates each charge and these cells don't, and the errors follow the defect's charge, by about 1 eV for each unit.", "definitions": "A level is the Fermi level at which two relaxed charges are equal in energy, whatever barrier lies between them. A vertical level keeps the atoms of its first charge, and has no attraction between electron and hole. Each method's edges are its own highest filled and lowest empty levels of the same cell with nothing added. They can be tail states, and they and the film's own traps can lie on the miscoordinated atoms that a fast quench leaves. U is the level at which a charge gains an electron less that at which it loses one. It is given only at sites where every carrier is on or beside the defect, and the spin on the C changes in both steps with no bond between anions made or broken, so its mean needn't be the difference of the mean levels. A carrier counts as spread if under about half of it lies in a sphere of 15 atoms' volume. So small a cell can't hold a shallow, hydrogen-like state. A state with no unpaired electron is spin-restricted. Each method has its own state of each charge, which is the lowest that it found, except that one with a spread carrier has to be 0.7 eV lower to count, and one with a carrier trapped elsewhere 0.5 eV. Charges that weren't tried can be lower, as the film itself can trap further carriers. A bond is any contact within 0.45 Å of the covalent radii's sum that no third atom bridges at over 80°. Formation energies have the Fermi level at the method's own valence edge, and exchange atoms with graphite. They leave out what the glass itself gained, where undoing the defect shows a gain. If the C held all the change, its formal valence would be the charge. An atom's spin or share is that in its Voronoi cell.", "charges_tried": ["+4", "+3", "+2", "+1", "0", "−1", "−2", "−3", "−4"], "site": "5 of 6", "place_angstrom": [0.63, 3.85, 4.09], "the_host_cells_atoms_by_number_of_bonds_in_r2scan": {"O": {"2": 2, "3": 42, "4": 27, "5": 1}, "Zr": {"5": 1, "6": 13, "7": 16, "8": 6}}, "structure_before_relaxing_made_from_the_r2scan_host": {"lattice_angstrom": [[11.204, 0.225, 0.148], [0.222, 10.818, -0.21], [0.147, -0.21, 11.094]], "positions_angstrom": {"O1": [10.89, 10.2, 6.5], "O2": [0.36, 4.47, 8.98], "O3": [2.7, 1.7, 4.26], "O4": [1.97, 10.28, 7.81], "O5": [10.08, 2.82, 10.54], "O6": [5.48, 2.83, 4.78], "O7": [5.04, 0.45, 3.21], "O8": [6.17, 8.89, 4.09], "O9": [1.92, 9.09, 10.5], "O10": [4.14, 3.15, 9.76], "O11": [0.84, 1.11, 2.37], "O12": [7.77, 1.85, 2.73], "O13": [2.63, 1.55, 0.39], "O14": [1.19, 3.8, 0.32], "O15": [4.67, 7.08, 9.78], "O16": [3.24, 2.9, 6.46], "O17": [1.28, 7.68, 4.29], "O18": [2.52, 5.21, 7.84], "O19": [7.47, 0.06, 6.06], "O20": [2.7, 5.44, 1.47], "O21": [10.28, 1.81, 4.56], "O22": [6.87, 7.38, 0.7], "O23": [0.3, 4.13, 6.04], "O24": [10.19, 2.56, 7.76], "O25": [10.8, 9.93, 1.43], "O26": [4.38, 7.54, 1.71], "O27": [7.12, 6.85, 3.22], "O28": [11.03, 7.25, 10.78], "O29": [4.79, 0.23, 5.97], "O30": [9.69, 4.94, 4.52], "O31": [9.7, 10.87, 9.05], "O32": [9.7, 5.46, 0.85], "O33": [10.07, 2.91, 2.05], "O34": [9.14, 7.84, 1.9], "O35": [2.51, 10.11, 5.38], "O36": [2.15, 5.13, 4.26], "O37": [9.0, 8.88, 10.55], "O38": [9.23, 0.97, 0.76], "O39": [6.36, 2.26, 7.9], "O40": [8.51, 8.19, 6.68], "O41": [6.8, 10.05, 9.03], "O42": [8.43, 10.26, 3.4], "O43": [9.81, 7.74, 4.38], "O44": [4.18, 0.34, 8.48], "O45": [7.2, 5.64, 5.64], "O46": [0.42, 6.78, 6.59], "O47": [3.89, 7.79, 4.62], "O48": [4.35, 9.53, 10.66], "O49": [1.83, 1.82, 8.64], "O50": [10.95, 10.18, 3.94], "O51": [1.6, 7.66, 1.62], "O52": [2.91, 10.03, 2.82], "O53": [8.48, 4.42, 7.31], "O54": [7.82, 2.66, 5.45], "O55": [4.72, 5.53, 3.45], "O56": [4.66, 5.13, 5.95], "O57": [5.74, 7.42, 6.9], "O58": [7.32, 7.23, 9.29], "O59": [0.99, 1.46, 6.32], "O60": [2.79, 7.69, 7.61], "O61": [0.53, 0.34, 10.2], "O62": [7.14, 1.96, 10.75], "O63": [0.31, 8.46, 8.47], "O64": [6.81, 9.99, 0.74], "O65": [9.6, 6.25, 8.82], "O66": [7.54, 4.67, 2.09], "O67": [2.15, 6.25, 10.26], "O68": [5.98, 4.94, 8.21], "O69": [3.77, 3.03, 2.38], "O70": [11.19, 6.23, 2.79], "O71": [7.97, 4.44, 10.28], "O72": [5.27, 4.54, 0.44], "Zr73": [6.42, 3.89, 6.37], "Zr74": [3.07, 7.94, 0.08], "Zr75": [6.74, 1.24, 4.27], "Zr76": [5.82, 5.89, 1.76], "Zr77": [6.13, 8.51, 10.31], "Zr78": [9.62, 4.12, 9.04], "Zr79": [8.42, 3.24, 0.89], "Zr80": [3.2, 1.03, 2.34], "Zr81": [0.26, 2.06, 0.53], "Zr82": [7.96, 0.06, 10.62], "Zr83": [11.11, 0.8, 8.26], "Zr84": [11.08, 8.49, 2.81], "Zr85": [0.84, 6.49, 8.65], "Zr86": [8.92, 6.85, 10.73], "Zr87": [10.99, 9.47, 10.43], "Zr88": [6.07, 3.49, 9.68], "Zr89": [9.68, 0.8, 2.75], "Zr90": [4.27, 6.28, 7.85], "Zr91": [3.67, 3.69, 4.51], "Zr92": [6.09, 0.3, 7.6], "Zr93": [0.67, 5.75, 0.69], "Zr94": [7.34, 8.83, 2.36], "Zr95": [0.93, 0.61, 4.47], "Zr96": [1.55, 3.49, 7.53], "Zr97": [9.26, 9.5, 5.44], "Zr98": [7.84, 6.55, 7.5], "Zr99": [3.29, 3.73, 0.51], "Zr100": [2.96, 0.88, 6.88], "Zr101": [2.69, -0.08, 9.9], "Zr102": [9.7, 3.31, 5.79], "Zr103": [1.42, 8.63, 6.53], "Zr104": [9.01, 5.92, 2.86], "Zr105": [5.75, 6.85, 4.9], "Zr106": [2.85, 6.77, 3.14], "Zr107": [4.32, 9.78, 4.24], "Zr108": [0.25, 5.83, 4.84], "C109": [0.63, 3.85, 4.09]}}, "gap_in_hse06_ev": 5.26, "gap_in_r2scan_ev": 4.09, "levels": [{"charges": "+4/+3", "above_valence_edge_in_hse06_ev": 3.7, "below_conduction_edge_in_hse06_ev": 1.56, "above_valence_edge_in_r2scan_ev": 2.74}, {"charges": "+3/+2", "above_valence_edge_in_hse06_ev": 2.61, "below_conduction_edge_in_hse06_ev": 2.65, "above_valence_edge_in_r2scan_ev": 1.76}, {"charges": "+2/+1", "above_valence_edge_in_hse06_ev": 3.83, "below_conduction_edge_in_hse06_ev": 1.43, "above_valence_edge_in_r2scan_ev": 2.9}, {"charges": "+1/0", "above_valence_edge_in_hse06_ev": 3.84, "below_conduction_edge_in_hse06_ev": 1.42, "above_valence_edge_in_r2scan_ev": 2.98, "notes_on_hse06": ["Here neither charge is the lowest anywhere in the gap."]}, {"charges": "0/−1", "above_valence_edge_in_hse06_ev": 4.13, "below_conduction_edge_in_hse06_ev": 1.13, "above_valence_edge_in_r2scan_ev": 3.24, "notes_on_hse06": ["Here neither charge is the lowest anywhere in the gap."]}, {"charges": "−1/−2", "above_valence_edge_in_hse06_ev": 3.64, "below_conduction_edge_in_hse06_ev": 1.62, "above_valence_edge_in_r2scan_ev": 2.9, "notes_on_hse06": ["Here neither charge is the lowest anywhere in the gap."]}, {"charges": "−2/−3", "above_valence_edge_in_hse06_ev": 4.38, "below_conduction_edge_in_hse06_ev": 0.88, "above_valence_edge_in_r2scan_ev": 3.27, "notes_on_hse06": ["Here neither charge is the lowest anywhere in the gap."]}, {"charges": "−3/−4", "above_valence_edge_in_hse06_ev": 3.07, "below_conduction_edge_in_hse06_ev": 2.19, "above_valence_edge_in_r2scan_ev": 2.52}, {"charges": "+4/+2", "above_valence_edge_in_hse06_ev": 3.16, "below_conduction_edge_in_hse06_ev": 2.1, "above_valence_edge_in_r2scan_ev": 2.25}, {"charges": "0/−2", "above_valence_edge_in_hse06_ev": 3.88, "below_conduction_edge_in_hse06_ev": 1.38, "above_valence_edge_in_r2scan_ev": 3.07, "notes_on_hse06": ["Here neither charge is the lowest anywhere in the gap."]}, {"charges": "−2/−4", "above_valence_edge_in_hse06_ev": 3.72, "below_conduction_edge_in_hse06_ev": 1.53, "above_valence_edge_in_r2scan_ev": 2.89}, {"charges": "+2/−4", "above_valence_edge_in_hse06_ev": 3.82, "below_conduction_edge_in_hse06_ev": 1.44, "above_valence_edge_in_r2scan_ev": 2.97}], "vertical_levels": [{"from_charge": "+3", "to_charge": "+4", "above_valence_edge_in_hse06_ev": 1.35, "below_conduction_edge_in_hse06_ev": 3.91}, {"from_charge": "+3", "to_charge": "+2", "above_valence_edge_in_hse06_ev": 4.44, "below_conduction_edge_in_hse06_ev": 0.82}, {"from_charge": "+2", "to_charge": "+3", "above_valence_edge_in_hse06_ev": 0.02, "below_conduction_edge_in_hse06_ev": 5.24}, {"from_charge": "+1", "to_charge": "+2", "above_valence_edge_in_hse06_ev": 2.06, "below_conduction_edge_in_hse06_ev": 3.2}, {"from_charge": "+1", "to_charge": "0", "above_valence_edge_in_hse06_ev": 4.82, "below_conduction_edge_in_hse06_ev": 0.44}, {"from_charge": "0", "to_charge": "+1", "above_valence_edge_in_hse06_ev": 2.2, "below_conduction_edge_in_hse06_ev": 3.06}, {"from_charge": "−1", "to_charge": "0", "above_valence_edge_in_hse06_ev": 2.51, "below_conduction_edge_in_hse06_ev": 2.75}, {"from_charge": "−1", "to_charge": "−2", "above_valence_edge_in_hse06_ev": 5.17, "below_conduction_edge_in_hse06_ev": 0.09}, {"from_charge": "−2", "to_charge": "−1", "above_valence_edge_in_hse06_ev": 2.24, "below_conduction_edge_in_hse06_ev": 3.02}, {"from_charge": "−3", "to_charge": "−2", "above_valence_edge_in_hse06_ev": 2.12, "below_conduction_edge_in_hse06_ev": 3.14}, {"from_charge": "−3", "to_charge": "−4", "above_valence_edge_in_hse06_ev": 4.78, "below_conduction_edge_in_hse06_ev": 0.48}, {"from_charge": "−4", "to_charge": "−3", "above_valence_edge_in_hse06_ev": 1.9, "below_conduction_edge_in_hse06_ev": 3.36}], "u_by_charge_in_hse06_ev": {"+3": -1.08, "+2": 1.22, "+1": 0.01, "0": 0.29, "−1": -0.5, "−2": 0.75, "−3": -1.31}, "states_in_hse06": [{"charge": "+4", "unpaired_electrons": 0, "lowest_of_the_charges_tried_at_fermi_levels": "below 3.16 eV", "formation_energy_in_r2scan_ev": -5.68, "correction_included_in_hse06_ev": 1.44, "bonds_of_the_added_C": "O at 1.25, O at 1.28, O at 1.30 Å", "unpaired_electrons_tried_in_either_method": [0], "starts": {"HSE06": 1, "r²SCAN": 14}, "largest_force_ev_per_angstrom": 0.022, "relaxed_positions_of_atoms_that_moved_over_0.15_angstrom": {"O3": [2.62, 1.88, 4.01], "O6": [5.35, 2.69, 5.04], "O7": [5.12, 0.36, 3.34], "O9": [1.91, 8.96, 10.39], "O10": [4.01, 3.29, 9.78], "O11": [0.64, 0.98, 2.26], "O13": [2.75, 1.54, 0.49], "O14": [1.34, 3.74, 0.01], "O16": [2.69, 3.02, 6.32], "O20": [2.52, 5.19, 1.66], "O23": [0.6, 3.77, 5.89], "O24": [10.09, 2.5, 7.65], "O26": [4.3, 7.38, 1.63], "O29": [4.69, 0.11, 6.14], "O30": [9.81, 4.95, 4.62], "O48": [4.32, 9.5, 10.81], "O52": [2.89, 10.17, 2.94], "O59": [1.03, 1.62, 6.13], "O67": [2.2, 6.02, 10.28], "O69": [4.17, 2.98, 2.41], "Zr80": [3.48, 1.01, 2.37], "Zr83": [10.98, 0.83, 8.36], "Zr91": [3.8, 3.8, 4.37], "Zr95": [1.0, 0.53, 4.22], "Zr96": [2.19, 3.73, 9.01], "Zr99": [3.41, 3.72, 0.72], "Zr100": [2.91, 0.76, 7.04], "Zr101": [2.69, -0.16, 10.04], "C109": [1.43, 2.86, 6.1]}}, {"charge": "+3", "unpaired_electrons": 1, "carriers": "on or beside the defect", "formation_energy_in_r2scan_ev": -2.94, "correction_included_in_hse06_ev": 0.87, "bonds_of_the_added_C": "O at 1.31, O at 1.36, O at 1.38, Zr at 2.62 Å", "atoms_with_most_spin": [{"atom": "C109", "spin": 0.49}, {"atom": "O23", "spin": 0.12, "from_the_added_atom_angstrom": 1.3, "bonds": "C at 1.31, Zr at 2.28, Zr at 2.29 Å"}, {"atom": "O16", "spin": 0.1, "from_the_added_atom_angstrom": 1.4, "bonds": "C at 1.36, Zr at 2.31, Zr at 2.38, Zr at 2.51 Å"}], "other_minima": [{"uncorrected_energy_over_this_in_hse06_ev": 0.25, "unpaired_electrons": 1}], "unpaired_electrons_tried_in_either_method": [1], "starts": {"HSE06": 2, "r²SCAN": 22}, "largest_force_ev_per_angstrom": 0.013, "relaxed_positions_of_atoms_that_moved_over_0.15_angstrom": {"O6": [5.37, 2.71, 5.04], "O10": [4.0, 3.37, 9.74], "O14": [1.33, 3.75, -0.02], "O16": [2.71, 3.02, 6.49], "O20": [2.52, 5.23, 1.62], "O23": [0.57, 3.8, 5.87], "O24": [10.05, 2.5, 7.7], "O26": [4.31, 7.37, 1.63], "O29": [4.69, 0.14, 6.11], "O49": [1.89, 1.7, 8.73], "O59": [0.99, 1.62, 6.31], "O69": [3.96, 3.0, 2.46], "Zr96": [2.16, 3.67, 8.85], "Zr99": [3.37, 3.72, 0.69], "Zr100": [2.91, 0.78, 7.02], "C109": [1.35, 2.94, 6.47]}}, {"charge": "+2", "unpaired_electrons": 0, "carriers": "on or beside the defect", "lowest_of_the_charges_tried_at_fermi_levels": "above 3.16 eV and below 3.82 eV", "formation_energy_in_r2scan_ev": -1.18, "correction_included_in_hse06_ev": 0.44, "bonds_of_the_added_C": "O at 1.27, O at 1.33, Zr at 2.32 Å", "other_minima": [{"uncorrected_energy_over_this_in_hse06_ev": 0.29, "unpaired_electrons": 0}], "unpaired_electrons_tried_in_either_method": [0, 2], "starts": {"HSE06": 2, "r²SCAN": 38}, "largest_force_ev_per_angstrom": 0.011, "relaxed_positions_of_atoms_that_moved_over_0.15_angstrom": {"O1": [10.88, 10.35, 6.52], "O10": [3.99, 3.39, 9.7], "O16": [3.42, 2.9, 6.73], "O18": [2.53, 5.54, 7.84], "O23": [0.44, 3.76, 5.75], "O24": [10.02, 2.49, 7.67], "O35": [2.43, 10.24, 5.42], "O49": [1.87, 1.72, 8.78], "O52": [2.84, 10.12, 2.93], "O57": [5.91, 7.46, 6.81], "O59": [0.99, 1.72, 6.32], "O60": [3.11, 8.03, 7.28], "Zr85": [0.66, 6.43, 8.65], "Zr90": [4.31, 6.51, 7.74], "Zr96": [2.35, 3.64, 8.41], "Zr102": [9.51, 3.31, 5.74], "C109": [1.03, 3.03, 6.6]}}, {"charge": "+1", "unpaired_electrons": 1, "carriers": "on or beside the defect", "formation_energy_in_r2scan_ev": 1.72, "correction_included_in_hse06_ev": 0.14, "bonds_of_the_added_C": "O at 1.32, O at 1.43, Zr at 2.48, Zr at 2.50 Å", "atoms_with_most_spin": [{"atom": "C109", "spin": 0.53}, {"atom": "O23", "spin": 0.12, "from_the_added_atom_angstrom": 1.3, "bonds": "C at 1.32, Zr at 2.17, Zr at 2.22 Å"}], "unpaired_electrons_tried_in_either_method": [1], "starts": {"HSE06": 2, "r²SCAN": 45}, "largest_force_ev_per_angstrom": 0.018, "relaxed_positions_of_atoms_that_moved_over_0.15_angstrom": {"O1": [10.9, 10.38, 6.51], "O2": [0.48, 4.33, 8.8], "O3": [2.77, 1.58, 4.45], "O10": [3.97, 3.39, 9.73], "O11": [0.92, 1.2, 2.47], "O16": [3.75, 2.78, 6.88], "O18": [2.56, 5.55, 7.87], "O23": [0.29, 3.92, 5.79], "O24": [9.99, 2.49, 7.66], "O38": [9.11, 1.03, 0.82], "O54": [7.66, 2.66, 5.53], "O57": [5.91, 7.46, 6.81], "O59": [1.06, 1.83, 6.24], "O60": [3.1, 8.05, 7.32], "O69": [3.59, 3.06, 2.55], "Zr73": [6.2, 3.88, 6.4], "Zr83": [11.06, 0.91, 8.35], "Zr85": [0.68, 6.4, 8.65], "Zr90": [4.32, 6.54, 7.75], "Zr91": [3.42, 3.63, 4.79], "Zr96": [2.47, 3.62, 8.32], "Zr99": [3.29, 3.74, 0.69], "Zr102": [9.48, 3.35, 5.76], "C109": [1.36, 3.22, 6.11]}}, {"charge": "0", "unpaired_electrons": 0, "carriers": "on or beside the defect", "formation_energy_in_r2scan_ev": 4.7, "bonds_of_the_added_C": "O at 1.30, Zr at 2.48, Zr at 2.49 Å", "other_minima": [{"uncorrected_energy_over_this_in_hse06_ev": 1.09, "unpaired_electrons": 2}], "unpaired_electrons_tried_in_either_method": [0, 2], "starts": {"HSE06": 3, "r²SCAN": 41}, "largest_force_ev_per_angstrom": 0.03, "relaxed_positions_of_atoms_that_moved_over_0.15_angstrom": {"O2": [0.44, 4.35, 8.94], "O3": [2.79, 1.43, 4.54], "O6": [5.3, 2.78, 4.98], "O10": [3.96, 3.43, 9.79], "O11": [0.91, 1.19, 2.52], "O13": [2.73, 1.54, 0.51], "O16": [3.25, 2.9, 6.85], "O18": [2.52, 5.47, 7.84], "O21": [9.92, 1.61, 4.64], "O24": [9.96, 2.49, 7.73], "O26": [4.38, 7.43, 1.54], "O29": [4.7, 0.1, 6.12], "O38": [9.06, 0.98, 0.81], "O44": [4.14, 0.46, 8.56], "O49": [1.76, 1.74, 8.85], "O52": [3.08, 9.89, 2.71], "O54": [7.75, 2.8, 5.42], "O55": [4.79, 5.65, 3.38], "O57": [5.89, 7.45, 6.83], "O59": [0.93, 1.47, 6.5], "O60": [3.05, 7.96, 7.36], "O61": [0.51, 0.33, 10.35], "O69": [3.55, 3.04, 2.67], "O72": [5.28, 4.37, 0.54], "Zr80": [3.13, 0.99, 2.51], "Zr85": [0.68, 6.41, 8.64], "Zr90": [4.3, 6.47, 7.72], "Zr91": [3.33, 3.6, 4.8], "Zr95": [0.73, 0.79, 4.62], "Zr96": [2.38, 3.61, 8.56], "Zr99": [3.32, 3.7, 0.79], "Zr108": [0.27, 5.99, 4.79], "C109": [0.93, 3.18, 5.28]}}, {"charge": "−1", "unpaired_electrons": 1, "carriers": "on or beside the defect", "formation_energy_in_r2scan_ev": 7.94, "correction_included_in_hse06_ev": -0.02, "bonds_of_the_added_C": "O at 1.38, Zr at 2.48, Zr at 2.50 Å", "atoms_with_most_spin": [{"atom": "C109", "spin": 0.6}, {"atom": "O23", "spin": 0.12, "from_the_added_atom_angstrom": 1.4, "bonds": "C at 1.38, Zr at 2.18, Zr at 2.19 Å"}, {"atom": "Zr108", "spin": 0.1, "from_the_added_atom_angstrom": 2.5, "bonds": "O at 2.02, O at 2.06, O at 2.14, O at 2.18, O at 2.18, O at 2.18, O at 2.66 Å"}], "other_minima": [{"uncorrected_energy_over_this_in_hse06_ev": 0.2, "unpaired_electrons": 1}], "unpaired_electrons_tried_in_either_method": [1, 3], "starts": {"HSE06": 2, "r²SCAN": 33}, "largest_force_ev_per_angstrom": 0.013, "relaxed_positions_of_atoms_that_moved_over_0.15_angstrom": {"O2": [0.44, 4.33, 8.95], "O3": [2.8, 1.44, 4.5], "O6": [5.31, 2.79, 4.97], "O10": [3.94, 3.46, 9.75], "O11": [0.93, 1.2, 2.46], "O16": [3.18, 2.89, 6.79], "O18": [2.52, 5.46, 7.84], "O21": [9.92, 1.64, 4.62], "O23": [0.44, 4.07, 6.12], "O24": [9.94, 2.45, 7.75], "O26": [4.4, 7.45, 1.51], "O29": [4.69, 0.12, 6.11], "O36": [2.36, 5.36, 4.3], "O38": [9.05, 0.97, 0.8], "O44": [4.13, 0.46, 8.55], "O49": [1.76, 1.72, 8.84], "O52": [3.12, 9.89, 2.67], "O54": [7.77, 2.82, 5.39], "O55": [4.84, 5.69, 3.37], "O57": [5.89, 7.46, 6.84], "O59": [0.87, 1.33, 6.52], "O60": [3.04, 7.93, 7.31], "O69": [3.56, 3.04, 2.63], "O72": [5.28, 4.38, 0.52], "Zr85": [0.67, 6.4, 8.61], "Zr90": [4.3, 6.46, 7.7], "Zr91": [3.32, 3.59, 4.76], "Zr95": [0.74, 0.88, 4.6], "Zr96": [2.35, 3.6, 8.51], "Zr99": [3.31, 3.73, 0.76], "Zr106": [2.95, 6.89, 3.09], "Zr108": [0.4, 5.79, 4.79], "C109": [0.85, 3.32, 5.03]}}, {"charge": "−2", "unpaired_electrons": 0, "carriers": "on or beside the defect", "formation_energy_in_r2scan_ev": 10.84, "correction_included_in_hse06_ev": 0.11, "bonds_of_the_added_C": "O at 1.53, Zr at 2.16, Zr at 2.19, Zr at 2.27, Zr at 2.89 Å", "other_minima": [{"uncorrected_energy_over_this_in_hse06_ev": 0.29, "unpaired_electrons": 0}, {"uncorrected_energy_over_this_in_hse06_ev": 1.16, "unpaired_electrons": 2}], "unpaired_electrons_tried_in_either_method": [0, 2], "starts": {"HSE06": 3, "r²SCAN": 37}, "largest_force_ev_per_angstrom": 0.023, "relaxed_positions_of_atoms_that_moved_over_0.15_angstrom": {"O2": [0.36, 4.44, 9.2], "O3": [2.61, 1.68, 4.4], "O14": [1.21, 3.79, 0.49], "O16": [3.29, 2.85, 6.65], "O17": [1.34, 7.71, 4.15], "O18": [2.39, 5.25, 7.76], "O20": [2.8, 5.56, 1.23], "O21": [10.09, 1.74, 4.65], "O23": [-0.13, 4.57, 6.55], "O26": [4.45, 7.57, 1.56], "O36": [2.3, 5.25, 4.02], "O43": [9.78, 7.87, 4.3], "O46": [0.53, 6.93, 6.48], "O52": [3.03, 9.97, 2.74], "O55": [4.81, 5.66, 3.38], "O59": [1.01, 1.35, 6.52], "O60": [3.01, 7.8, 7.41], "O67": [2.05, 6.34, 10.1], "O69": [3.64, 3.07, 2.51], "Zr80": [3.08, 1.07, 2.47], "Zr85": [0.65, 6.4, 8.52], "Zr91": [3.45, 3.68, 4.7], "Zr95": [0.76, 0.73, 4.64], "Zr106": [2.93, 6.87, 3.03], "C109": [0.68, 3.77, 5.53]}}, {"charge": "−3", "unpaired_electrons": 1, "carriers": "on or beside the defect", "formation_energy_in_r2scan_ev": 14.1, "correction_included_in_hse06_ev": 0.31, "bonds_of_the_added_C": "Zr at 2.23, Zr at 2.36, Zr at 2.44, Zr at 2.61, Zr at 2.66 Å", "atoms_with_most_spin": [{"atom": "C109", "spin": 0.69}], "unpaired_electrons_tried_in_either_method": [1], "starts": {"HSE06": 1, "r²SCAN": 21}, "largest_force_ev_per_angstrom": 0.039, "relaxed_positions_of_atoms_that_moved_over_0.15_angstrom": {"O2": [0.39, 4.4, 9.28], "O3": [2.91, 1.39, 4.39], "O6": [5.35, 2.78, 4.88], "O11": [0.96, 1.19, 2.42], "O14": [1.24, 3.79, 0.52], "O16": [3.28, 2.8, 6.66], "O18": [2.39, 5.23, 7.72], "O20": [2.82, 5.58, 1.23], "O21": [10.04, 1.79, 4.6], "O23": [-0.22, 4.44, 6.86], "O24": [9.96, 2.4, 7.78], "O26": [4.46, 7.56, 1.52], "O29": [4.75, 0.11, 6.09], "O36": [2.36, 5.29, 4.04], "O38": [9.09, 0.95, 0.81], "O43": [9.69, 7.99, 4.28], "O46": [0.51, 6.82, 6.45], "O48": [4.35, 9.45, 10.53], "O52": [3.14, 9.9, 2.61], "O54": [7.79, 2.81, 5.4], "O55": [4.83, 5.72, 3.37], "O59": [0.94, 1.45, 6.51], "O60": [2.98, 7.79, 7.33], "O67": [2.02, 6.31, 10.1], "O69": [3.61, 3.03, 2.49], "O72": [5.37, 4.43, 0.53], "Zr74": [3.05, 7.85, -0.03], "Zr85": [0.6, 6.33, 8.49], "Zr91": [3.35, 3.56, 4.66], "Zr95": [0.85, 0.98, 4.54], "Zr106": [2.95, 6.92, 3.03], "Zr108": [0.46, 5.54, 4.85], "C109": [1.01, 3.38, 4.93]}}, {"charge": "−4", "unpaired_electrons": 0, "carriers": "on or beside the defect", "lowest_of_the_charges_tried_at_fermi_levels": "above 3.82 eV", "formation_energy_in_r2scan_ev": 16.62, "correction_included_in_hse06_ev": 0.61, "bonds_of_the_added_C": "Zr at 2.04, Zr at 2.23, Zr at 2.28, Zr at 2.43, Zr at 2.72 Å", "unpaired_electrons_tried_in_either_method": [0], "starts": {"HSE06": 1, "r²SCAN": 29}, "largest_force_ev_per_angstrom": 0.052, "relaxed_positions_of_atoms_that_moved_over_0.15_angstrom": {"O1": [10.83, 10.1, 6.6], "O2": [0.25, 4.65, 9.65], "O3": [2.87, 1.39, 4.38], "O11": [0.97, 1.21, 2.39], "O14": [1.25, 3.74, 0.57], "O16": [3.32, 2.79, 6.55], "O17": [1.36, 7.79, 4.13], "O18": [2.36, 5.11, 7.77], "O20": [2.82, 5.61, 1.11], "O21": [9.97, 1.93, 4.61], "O23": [-0.29, 4.53, 7.18], "O26": [4.5, 7.56, 1.47], "O28": [10.95, 7.35, 10.87], "O30": [9.74, 5.12, 4.61], "O35": [2.77, 9.92, 5.5], "O36": [2.41, 5.38, 3.95], "O38": [9.04, 0.97, 0.86], "O43": [9.78, 7.87, 4.27], "O46": [0.53, 6.83, 6.37], "O47": [3.98, 7.83, 4.51], "O48": [4.34, 9.47, 10.49], "O50": [10.83, 10.27, 3.95], "O52": [3.21, 9.84, 2.6], "O53": [8.32, 4.43, 7.42], "O54": [7.75, 2.78, 5.5], "O55": [4.85, 5.67, 3.34], "O59": [0.99, 1.22, 6.39], "O60": [2.89, 7.69, 7.41], "O67": [2.01, 6.39, 10.01], "O68": [5.82, 4.87, 8.22], "O69": [3.6, 3.02, 2.49], "O72": [5.37, 4.41, 0.54], "Zr74": [3.03, 7.88, -0.08], "Zr85": [0.59, 6.29, 8.42], "Zr91": [3.41, 3.66, 4.61], "Zr93": [0.67, 5.76, 0.48], "Zr95": [0.8, 1.68, 4.46], "Zr96": [1.47, 3.38, 7.29], "Zr102": [9.61, 3.55, 5.9], "Zr106": [2.99, 6.99, 2.94], "Zr108": [0.49, 5.74, 4.66], "C109": [1.03, 3.61, 5.06]}}]}